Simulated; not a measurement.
{"formula": "MnNi4Zn5", "space_group": "P4/mmm", "property": "magnetocrystalline anisotropy and orbital moments", "method": {"name": "r²SCAN with spin–orbit coupling, in the projected form, by second variation, summed by tetrahedra", "program": "dft", "known_error": "On 20 ferromagnetic metals in our tests, given their measured structures and orders, it had the measured easy direction for 16 and the anisotropy constant within a factor of two for 10, but another order can reverse its sign. r²SCAN has no unique form for spins that can tilt. On 60 random magnets with small cells, in the DFT code but with smearing, older PAW data and coarser k-meshes, the spin–orbit part in its multicollinear form, which we trust less, differed from the projected form's by a median of 21%, and had the other sign for 6. In the projected form, second variation came within 10% of self-consistent runs for 56 of the 58 of those that had both."}, "notes": ["The anisotropy is for 0 K, and includes the dipolar energy. We haven't tested the orbital moments against measurements.", "An element's sites are numbered as they come in the structure.", "The remaining notes are on the crystal's structure and ground state.", "r²SCAN can give a metal moments that are too large, or that the real one lacks, and can choose the wrong order."], "caution": "Some of these results are doubtful; see the notes after them.", "structure": {"cell": {"a": 2.724, "c": 16.304}, "sites": [["Mn", "1a", 0, 0, 0], ["Ni", "2g", 0, 0, 0.2131], ["Ni", "2g", 0, 0, 0.4044], ["Zn", "1d", 0.5, 0.5, 0.5], ["Zn", "2h", 0.5, 0.5, 0.1168], ["Zn", "2h", 0.5, 0.5, 0.3086]], "relaxed_in": "r²SCAN", "starting_structure": "a calculated one from the Alexandria database"}, "values": {"anisotropy_constant_MJ_per_m3": -0.3, "anisotropy_energy_meV_per_magnetic_atom": -0.23, "easy_plane_at_right_angles_to": "c", "direction_is_clear_of_the_k_point_error": true, "orbital_moments_μB": {"spins along c": {"Mn": 0.012, "Ni1": 0.008}, "spins along a": {"Mn": 0.011, "Ni1": 0.006}}}, "ground_state": {"method": "r²SCAN", "program": "dft", "energy_above_hull_meV_per_atom": 32, "magnetic_order": "antiferromagnetic", "kind_of_order_is_decided_in_this_method": false}, "notes_on_the_results": {"notes": ["In the calculated order, spins are parallel out to 15.88 Å, and opposed in all of the Mn–Mn pairs at 16.30 Å and in none at 16.34 Å. The real crystal's pattern can be another.", "Spin–orbit coupling is added to the collinear state by second variation. In r²SCAN the spin moments within atomic spheres are Mn ±3.80, Ni1 ±0.13, Zn2 ±0.03 μB.", "The spins lie in the plane at right angles to c. Along c they cost 0.230 meV per magnetic atom more, so K = −0.305 MJ/m³, to within about 0.011 from the k-points and how they are summed.", "In meV per magnetic atom, the energy along a less that along c is made of +0.029 from spin–orbit coupling in second variation with smearing, +0.005 from removing the smearing and −0.264 from the dipolar fields between the atoms (without a sample's shape). Half the change in each element's spin–orbit energy is Mn −0.063, Ni +0.040, Zn +0.051. That splits what two elements cause together equally between them, and would add up to the first part if second order were exact.", "Orbital moments are means over a site's atoms, projected on orthogonalised (Löwdin) atomic orbitals, in second variation, and positive where parallel to the atom's spin.", "The elements' parts nearly cancel, so second variation may be far off a self-consistent result.", "The dipolar part is summed over the spin density of the run without spin–orbit coupling. It leaves out each atom's field on itself, taking an atom to be all the points that lie nearest to it. With touching spheres as the atoms, it would be −0.263 meV per magnetic atom, in place of −0.264.", "In its projected form, r²SCAN sees the spin density only along the direction that is being tested, so a tilt of the spins away from that direction has no exchange field.", "The finest k-mesh has 1,568 points. The directions' energies are summed on it by tetrahedra, which have no smearing but converge more slowly with the k-mesh. The density, the spin and orbital moments and the elements' shares have a Gaussian smearing of 0.1 eV. The PAW data and the cutoff, of 528 eV, are the defaults of the DFT code.", "The remaining notes are on the crystal's structure and ground state.", "The crystal's relaxation moved far from the starting structure.", "The magnetic order is undecided, since the lowest states are too close to rank with confidence."]}, "run_times": {"this_property": ["r²SCAN single point (20 atoms, 196 k-points, spin-polarised): 19 s on 8 vCPUs (Intel Xeon).", "NumPy and SciPy, dipolar sum over the spin density: 6 s on 8 vCPUs (Intel Xeon).", "r²SCAN single point with force-theorem magnetic anisotropy, continued from the converged state, 2 runs (20 atoms, 196 k-points, spin-polarised): 1.9 min and 6.1 min (1,568-point k-mesh for the non-self-consistent bands) on 8 vCPUs (Intel Xeon).", "Together these used 67 vCPU-minutes."]}}